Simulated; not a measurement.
{"formula": "BaP15", "space_group": "P-1", "property": "lattice thermal conductivity", "of": {"temperature_K": 300}, "method": {"name": "the phonons' Boltzmann equation with three-phonon, four-phonon and isotope scattering but none by electrons, and wave-like tunnelling between branches, on forces from r²SCAN+rVV10", "program": "The DFT code, phono3py 4.13 and FourPhonon 1.3, with our own scripts for the force constants", "known_error": "In our test on six metals, against the lattice's part in published calculations that have the electrons' scattering, three came within 15% and three were about 2 to 4 times too high, and four carbides and nitrides that we checked for their high values were 4 to 9 times too high."}, "notes": ["The conductivity is a mean over directions, for the perfect lattice as it is at 0 K, whether or not that survives to this temperature.", "The force constants were fitted to the forces in 142 randomly displaced supercells, without the long-range forces of Born charges, which need a gap.", "Across weak bonds the value is the least sure: in three layered crystals, other random supercells moved it by 11 to 24%, and the ratio of the best direction to the worst by up to 37%.", "The strongest bonds set the cubic forces' share, which says little of a loosely held atom.", "The carriers' medians are weighted by the heat that each mode carries, and that of the free path needn't be the product of the other two. These medians follow whichever modes still carry the heat, so more scattering can raise them.", "The carriers' speed along a direction is only its part that way, and the figures that name no direction are of the mean.", "Branches are counted from the lowest at each wavevector.", "The phonons' mesh has 175 wavevectors, and a listed mode's share of the heat is that of all its equivalent wavevectors together. The modes nearest Γ also stand for the longer waves that the mesh misses, so their shares, and those of the lowest frequencies, depend on the mesh.", "Tunnelling between branches is in the conductivity, and is left out of the shares of the heat and of the medians.", "The heat capacity and the diffusivity too are the vibrations' alone.", "The supercells' electrons are smeared by 0.2 eV, which weakens any anomaly that comes from the Fermi surface.", "Wavevectors q are in the reciprocal axes of the conventional cell."], "caution": "Some of these results are doubtful; see the notes after them.", "values": {"conductivity_W_per_m_K": 3.1, "conductivity_by_axis_W_per_m_K": {"a": 2.4, "b": 3.9, "c": 1.4}, "principal_conductivities_W_per_m_K": [1.2, 1.7, 6.4], "isotopically_pure_conductivity_W_per_m_K": 3.1, "conductivity_in_100_nm_grains_W_per_m_K": 2.2, "conductivity_by_axis_within_one_100_nm_grain_W_per_m_K": {"a": 1.7, "b": 2.9, "c": 0.91}, "frequency_below_which_heat_is_carried_in_100_nm_grains_cm-1": {"50%": 64, "90%": 184}, "percent_of_heat_by_the_lowest_three_branches_in_100_nm_grains": 42, "lattice_thermal_diffusivity_mm2_per_s": 1.9, "isochoric_heat_capacity_MJ_per_m3_K": 1.6, "heat_carriers": {"median_free_path_nm": 29, "median_speed_km_per_s": 2.6, "median_lifetime_ps": 12, "percent_of_heat_capacity_that_carries_half_the_heat": 1.1}, "heat_carriers_along_the_best_direction": {"median_speed_km_per_s": 2.5, "median_lifetime_ps": 8.4, "percent_of_heat_capacity_that_carries_half_the_heat": 1.5}, "heat_carriers_along_the_worst_direction": {"median_speed_km_per_s": 1.5, "median_lifetime_ps": 18, "percent_of_heat_capacity_that_carries_half_the_heat": 0.21}, "frequency_below_which_heat_is_carried_cm-1": {"50%": 43, "90%": 170}, "percent_of_heat_by_frequency_cm-1": {"0 to 20": 7, "20 to 40": 36, "40 to 60": 17, "60 to 80": 9, "80 to 100": 4, "100 to 120": 7, "120 to 140": 5, "140 to 160": 3, "160 to 180": 4, "180 to 200": 4, "over 200": 4}, "percent_of_heat_by_branch": {"1": 19, "2": 20, "3": 17, "4": 3, "5": 2, "6": 2, "7 to 96": 38}, "modes_that_carry_the_most_heat": [{"branch": 3, "at": "q = (1/7, 0, 0)", "equivalent_wavevectors": 2, "frequency_cm-1": 37, "speed_km_per_s": 5.6, "lifetime_ps": 28, "percent_of_heat": 3.7}, {"branch": 2, "at": "q = (1/7, −1/5, 0)", "equivalent_wavevectors": 2, "frequency_cm-1": 25, "speed_km_per_s": 4.5, "lifetime_ps": 25, "percent_of_heat": 2.3}, {"branch": 2, "at": "q = (1/7, −1/5, 1/5)", "equivalent_wavevectors": 2, "frequency_cm-1": 24, "speed_km_per_s": 4.4, "lifetime_ps": 34, "percent_of_heat": 2.2}, {"branch": 2, "at": "q = (1/7, 0, 0)", "equivalent_wavevectors": 2, "frequency_cm-1": 22, "speed_km_per_s": 3.8, "lifetime_ps": 36, "percent_of_heat": 2.2}, {"branch": 3, "at": "q = (0, 0, 1/5)", "equivalent_wavevectors": 2, "frequency_cm-1": 21, "speed_km_per_s": 3.7, "lifetime_ps": 44, "percent_of_heat": 2.0}, {"branch": 1, "at": "q = (0, 1/5, 0)", "equivalent_wavevectors": 2, "frequency_cm-1": 16, "speed_km_per_s": 2.8, "lifetime_ps": 41, "percent_of_heat": 1.6}, {"branch": 3, "at": "q = (1/7, −1/5, 0)", "equivalent_wavevectors": 2, "frequency_cm-1": 31, "speed_km_per_s": 3.5, "lifetime_ps": 25, "percent_of_heat": 1.4}, {"branch": 3, "at": "q = (1/7, 0, −1/5)", "equivalent_wavevectors": 2, "frequency_cm-1": 42, "speed_km_per_s": 4.5, "lifetime_ps": 18, "percent_of_heat": 1.4}], "heat_capacity_weighted_anharmonic_linewidth_percent_of_frequency": 1.3, "cubic_forces_at_classical_thermal_displacements_percent_of_harmonic": 17, "four_phonon_percent_of_heat_carrying_phonons_scattering": 6, "tunnelling_percent_of_conductivity": 5}, "structure": {"cell": {"a": 7.149, "b": 9.152, "c": 11.642, "alpha": 89.91, "beta": 101.51, "gamma": 107.97}, "sites": [["Ba", "2i", 0.2153, 0.2124, 0.5006], ["P", "2i", 0.0054, 0.3493, 0.9171], ["P", "2i", 0.0363, 0.8906, 0.1428], ["P", "2i", 0.0324, 0.433, 0.3272], ["P", "2i", 0.0934, 0.7703, 0.7965], ["P", "2i", 0.1245, 0.8973, 0.3327], ["P", "2i", 0.2221, 0.5779, 0.2176], ["P", "2i", 0.2531, 0.4985, 0.6802], ["P", "2i", 0.2763, 0.8841, 0.6717], ["P", "2i", 0.2998, 0.4608, 0.8753], ["P", "2i", 0.324, 0.9819, 0.083], ["P", "2i", 0.3318, 0.6938, 0.94], ["P", "2i", 0.3527, 0.7869, 0.3397], ["P", "2i", 0.3904, 0.2274, 0.127], ["P", "2i", 0.4538, 0.0953, 0.7827], ["P", "2i", 0.474, 0.7238, 0.6783]], "relaxed_in": "r²SCAN+rVV10", "starting_structure": "a guess, made by putting other elements into another crystal's structure, and relaxing or resizing it with learned potentials"}, "ground_state": {"method": "r²SCAN+rVV10", "program": "dft", "energy_above_hull_meV_per_atom": 49, "magnetic_order": "none"}, "notes_on_the_results": {"notes": ["The direction of the lowest principal value lies 38° from c.", "In r²SCAN+rVV10 the crystal has no gap, or one of under 0.1 eV. Heat that electrons carry, which is most of a good metal's, is left out, and so is their scattering of phonons. In our test, InAs, InSb and black phosphorus, whose calculated gaps are under 0.1 eV, came within 13% of their measured conductivities. Cu, TiC and θ-TaN came within 15% of the lattice's part in published calculations that have that scattering, but W was 4 times as high. Al was about 2 to 3.5 times as high as published even without it. TiN, HfN, TaC and NbC, which were checked for their high values, were 4 to 9 times as high as published lattice parts.", "The conductivity would be 7% higher without four-phonon scattering, and 1% lower in the relaxation-time approximation.", "Our own correction for the longest sound waves, which phono3py's mesh samples poorly, gives 13% of the conductivity.", "The grains' walls are taken to scatter every phonon. The conductivity in grains includes 0.17 W/(m K) of tunnelling, which was calculated again with the walls' scattering added to the modes' widths. The values by axis within one grain include tunnelling.", "Tunnelling isn't calculated again for the mean values without four-phonon scattering and with one isotope of each element, but is held at 0.17 W/(m K).", "By the fitted force constants, the lowest optical mode at Γ is 57 cm⁻¹, with 82% of its kinetic energy on P and 18% on Ba; and the lowest mode of the waves that double the cell, at q = (0, 0, 1/2), is 31 cm⁻¹, with 70% of its kinetic energy on P and 30% on Ba. Under 40 cm⁻¹ the fit can be off by tens of cm⁻¹, and can hide a weak instability. A mode can be low because its atoms are heavy, so these shares needn't show which atom is held most loosely.", "A separate calculation of its harmonic spectrum, by frozen waves, found no imaginary mode at its own wavevectors.", "The remaining notes are on the crystal's structure and ground state.", "The ground state's Fermi level lies about 0.6 eV above a gap of about 0.9 eV, with 2 electrons between them for every 32 atoms."]}, "run_times": {"this_property": ["Drawing of randomly displaced supercells: 6 s on 4 vCPUs (Intel Xeon).", "r²SCAN+rVV10 single point, 146 runs: from 21 s (96 atoms, 12 k-points) to 4.3 min (160 atoms, 12 k-points) on 16 vCPUs, summing to 3.3 h.", "phono3py and FourPhonon, phonon Boltzmann transport with three-phonon scattering and randomly sampled four-phonon processes, after a fit of force constants to given forces (32 atoms, 175 three-phonon q-points): 23 min on 32 vCPUs (AMD EPYC).", "Together these used 65 vCPU-hours."]}}